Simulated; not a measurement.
{"formula": "PbUF6", "space_group": "Cmme", "property": "effective masses", "method": {"name": "r²SCAN+U without spin–orbit coupling or phonons, as the bare bands' conductivity masses, averaged over each edge's carriers at 300 K", "program": "The DFT code and BoltzTraP2 26.3.1"}, "notes": ["A carrier's mass is the harmonic mean over directions.", "The distance to the next band is the least at one k-point, among the states within 0.1 eV of the edge.", "The moments are held in their order, which a real crystal may have lost at 300 K. Another order, even of nearly the same energy, can halve or double a heavy mass.", "Values are capped at 50 mₑ. A heavier mass is only rough, and the interpolation's noise can make it far too light.", "These masses can depend strongly on the U, and with the same U two codes differed by a quarter in one of our tests. Real carriers in such a crystal may hop as small polarons, which are left out.", "In reality an actinide's 5f bands are much changed by spin–orbit coupling and by correlation, which are left out, so the figures for any edge that is made of them are only a rough guide.", "Coordinates of k are in the reciprocal axes of the conventional cell.", "The remaining notes are on the crystal's structure and ground state.", "The ground state's moments on uranium are the spins alone, without the orbital moments that spin–orbit coupling brings. The real moments on uranium, and their order, may be quite different, or they may vanish.", "Without spin–orbit coupling, the gap in r²SCAN+U of a compound of Pb, Bi or Po can be far wider than the real one, as it is in PbTe and Bi₂Te₃.", "With spin–orbit coupling a gap in r²SCAN+U is usually too narrow, so it needn't be nearer the real one than the gap without.", "r²SCAN+U can choose the wrong magnetic order, or give one to a crystal that really has none."], "caution": "Some of these results are doubtful; see the notes after them.", "values": {"electron_mass_mₑ": 35, "electron_masses_by_direction_mₑ": {"along b": 18, "along a": "over 50", "along c": "over 50"}, "electron_density_of_states_mass_mₑ": 18, "effective_density_of_conduction_states_at_300_K_per_cm3": 2e+21, "conduction_bottom_at": "zone-boundary point k = (0, 1, 0.5)", "distance_to_the_next_conduction_band_of_its_spin_eV": 0.0, "hole_mass_mₑ": "over 50", "hole_masses_by_direction_mₑ": {"along a": "over 50", "along b": "over 50", "along c": "over 50"}, "hole_density_of_states_mass_mₑ": 21, "effective_density_of_valence_states_at_300_K_per_cm3": 2.5e+21, "valence_top_at": "zone-boundary point k = (0, 1, 0)", "distance_to_the_next_valence_band_of_its_spin_eV": 0.28}, "structure": {"cell": {"a": 8.009, "b": 11.589, "c": 5.544}, "sites": [["Pb", "4g", 0, 0.25, 0.4807], ["U", "4a", 0.25, 0, 0], ["F", "8m", 0, 0.0778, 0.1682], ["F", "16o", 0.1843, 0.1327, 0.7303]], "relaxed_in": "r²SCAN+U (U = 1 eV on uranium)", "starting_structure": "a guess, made by putting other elements into another crystal's structure, and relaxing or resizing it with learned potentials"}, "ground_state": {"method": "r²SCAN+U", "program": "dft", "energy_above_hull_meV_per_atom": 0, "magnetic_order": "antiferromagnetic", "kind_of_order_is_decided_in_this_method": false}, "notes_on_the_results": {"notes": ["Electrons, whose edge lies at the zone-boundary point k = (0, 1, 0.5): 18.1 mₑ along b, 51 along a and 99 along c, with a harmonic mean of 35.4. Their density-of-states mass, with all bands and valleys, is 18.2 mₑ. At the edge's own wavevector, the next band of its spin lies 0.08 eV higher. Among the states within 0.1 eV of the edge, that vertical distance falls to zero.", "Holes, whose edge lies at the zone-boundary point k = (0, 1, 0): 50 mₑ along a, 65 along b and 100 along c, with a harmonic mean of 66. Their density-of-states mass, with all bands and valleys, is 21.4 mₑ. At the edge's own wavevector, the next band of its spin lies 0.33 eV lower. Among the states within 0.1 eV of the edge, that vertical distance falls to about 0.28 eV.", "The gap of these bands, 1.83 eV, is well under HSE06's, 3.36, so their edges may be other states than the real ones, or have other shapes.", "The remaining notes are on the crystal's structure and ground state.", "The magnetic order is undecided, since the lowest states are too close to rank with confidence.", "The gap depends on the order: in r²SCAN+U and on the same k-points, another state, with a net moment of 2.0 μB per formula unit, has a gap that is 0.10 eV narrower."], "on_the_method": {"known_error": "We have no test on magnets or on bands as narrow as its electrons' and holes', whose masses depend strongly on the functional and the U, and whose real carriers often hop as small polarons."}}, "run_times": {"this_property": ["r²SCAN+U single point with band energies, 5 runs (16 atoms, 160 k-points, spin-polarised): from 1.8 min (bands at 1 k-point) to 4.6 min (bands at 320 k-points) on 16 vCPUs (Intel Xeon), summing to 14 min.", "BoltzTraP2, band interpolation and Boltzmann transport (16 atoms, 10 bands, 95 irreducible k-points): 8 s on 4 vCPUs (AMD EPYC).", "Together these used 3.7 vCPU-hours."]}}